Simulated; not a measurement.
{"formula": "Sr2ZnSbP", "space_group": "P2_1/m", "property": "point defect", "of": {"defect": "Sr vacancy", "site": ["Sr", "2e", 0.1894, 0.25, 0.3951]}, "method": {"name": "HSE06 supercell at one k-point, with the atoms held where r²SCAN+rVV10 left them after a search in PBEsol, and corrected for its size", "program": "VASP 6.6.1, with our DFT code for the band gap and the permittivities, and pydefect 0.10.1 for the correction"}, "notes": ["Charges from +2 to −2 were calculated, in a supercell of 50 atoms whose images lie 11.1 Å apart. There, at one mean-value k-point, away from Γ, VASP relaxed 20 defect structures with PBEsol, and then, with r²SCAN+rVV10, the best at each charge that the defect held. A relaxation stops, often at its first step in the second functional, once it is predicted to gain under 4 meV more in the first or 8 meV in the second, and that gain is counted. One that runs out of steps may have up to 50 meV left. The size correction (after Kumagai and Oba) uses a static permittivity of 12.8 to 18.1 by axis. Of two sites it is on the one that is lowest at a charge of −2, by 0.23 eV in PBEsol. Its other charges were started only there, and on another site its levels may differ.", "At a charge of 0 or above, the vacancy's holes can bond the anions around it in many ways. So further starting structures brought those anions together, or moved one towards the empty site. The most promising new structures, if any, were also relaxed in r²SCAN+rVV10, and count where it finds them clearly lower. A still lower one isn't ruled out.", "Only the nearest neighbours are listed, so longer bonds may be left out.", "The remaining notes are on the crystal's structure and ground state.", "Without spin–orbit coupling, a narrow gap in r²SCAN+rVV10 of a compound of Sb, Te, Hg or Tl can be too wide as well as too narrow."], "values": {"host_band_gap_eV": 0.99, "stable_charges": [0, -2], "transition_levels": [{"charges": "0/-2", "above_valence_band_eV": 0.16, "below_conduction_band_eV": 0.83}]}, "structure": {"cell": {"a": 7.528, "b": 4.423, "c": 9.309, "beta": 106.76}, "sites": [["Sr", "2e", 0.1894, 0.25, 0.3951], ["Sr", "2e", 0.2263, 0.25, 0.9698], ["Zn", "2e", 0.5143, 0.25, 0.7379], ["Sb", "2e", 0.6901, 0.25, 0.3018], ["P", "2e", 0.8259, 0.25, 0.8234]], "relaxed_in": "r²SCAN+rVV10", "starting_structure": "a calculated one from the Alexandria database"}, "ground_state": {"method": "r²SCAN+rVV10", "program": "our DFT code", "energy_above_hull_meV_per_atom": 9, "magnetic_order": "none"}, "notes_on_the_results": {"notes": ["VASP then ran HSE06 on four of the defect's structures and on the perfect cell, with the atoms held. Those are the states that were stable in r²SCAN or might become so, and the hybrid hasn't tested any other charge. The valence-band top is the perfect cell's highest level, moved by r²SCAN's step from its k-point to the true top, and the gap of 1.0 eV is HSE06's by our DFT code. These values leave out spin–orbit coupling, which narrows the ground state's gap by 0.03 eV.", "As the Fermi level rises through the gap, the defect's charge goes from 0 to −2. (0/−2) lies 0.16 eV above the valence-band top and 0.83 eV below the conduction-band bottom. It takes more than one electron at once (negative U), and there the charge −1 lies 0.11 eV higher by a hydrogen-like estimate. No positive state was found to be stable in the gap (though the crossing (+2/0) lies only 0.04 eV inside the valence band).", "Counting from the valence-band top, the study from r²SCAN+rVV10's energies, in the same gap, has (0/−2) at 0.09 eV.", "At a charge of −2, its 2 nearest P (at first 2.98 Å away) move about 0.05 Å outwards, its 3 nearest Zn (at first 3.41 to 3.60 Å away) move about 0.05 Å inwards, and its 3 nearest Sb (at first 3.49 to 3.61 Å away) move about 0.1 Å outwards. At a charge of 0, one P atom nearby moves 1.2 Å towards the site, and then has 1 P at 2.27 Å and 1 Zn at 2.30 Å, while one other P atom moves 1.2 Å towards the site."], "on_the_method": {"known_error": "This sort of defect wasn't checked systematically, but donors' levels deeper than 0.1 eV were 0.3 eV from measured ones on average, and anion vacancies' 0.5 eV."}}, "run_times": {"this_property": ["Our DFT code, r²SCAN single point, 2 runs (10 atoms): 16 s (36 k-points) and 20 s (140 k-points) on 4 vCPUs (AMD EPYC).", "Our DFT code, r²SCAN single point with band energies (10 atoms, 72 k-points, bands at 134 k-points): 14 s on 16 vCPUs (AMD EPYC).", "Our DFT code, r²SCAN single point with band energies, 2 runs (10 atoms, 72 k-points): 12 s (bands at 16 k-points) and 14 s (bands at 15 k-points) on 4 vCPUs (AMD EPYC).", "Our DFT code, HSE06 single point with band energies (10 atoms, 48 k-points, bands at 1 k-point): 1.7 min on 16 vCPUs (Intel Xeon).", "Our DFT code, r²SCAN single point with band energies (10 atoms, 72 k-points, bands at 4 k-points): 16 s on 4 vCPUs (Intel Xeon).", "Our DFT code, r²SCAN DFPT Γ-point phonons, permittivity and Born charges with their ground state (10 atoms, 72 k-points, 216-point k-mesh for the density and further k-points of its own for the field's response): 2.6 min on 16 vCPUs (Intel Xeon).", "pydefect, finite-size charge corrections, 21 runs: 1 to 3 s each on 4 vCPUs, summing to 43 s.", "Its runs, timed or not, include those on the perfect crystal, and the semilocal search for the defect's structures."]}}